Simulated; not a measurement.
{"property": "core-level binding energies and their shifts (XPS)", "surface": "Si(100)-(2×1), with one F on each dimer atom", "species": "SF6 (sulfur hexafluoride), after a reaction on the surface. It is split into F4S (with no bond to the surface) and 2 × F (bonded to the surface's Si). Within the adsorbate 2 S–F bonds opened. Within the slab 1 Si–Si bond opened.", "structure_from": "r²SCAN+rVV10 in our DFT code relaxed it, after a search with a learned potential. That search was for the whole adsorbate and met this product on the way, so other products may lie lower, and the barrier to it wasn't calculated. In that functional it lies at -4.11 eV from the clean slab and the free adsorbate.", "series": ["Core levels of the products of the adsorption of fluorinating gases on Si(100)-(2×1), with one F on each dimer atom, changing the gas", "Core levels of the products of the adsorption of SF6 on Si(100), changing how the surface is ended"], "slab": "The slab was cut from the bulk crystal, with 7 atomic layers and an H-capped back. The lowest 2 layers and their H are held. Here its cell has 56 Si, 16 H, 14 F and S in all, on 1.18 nm², which makes 0.85 of the added species per nm².", "definition": "A binding energy is the energy that takes one electron out of that atom's core shell, with the other electrons relaxed and the nuclei held, as in the main line of an X-ray photoelectron spectrum (XPS). It counts from the clean face's vacuum level, with the substrate's own lines held where they are on the clean face, as spectra are aligned in practice. A measured spectrum counts from the sample's Fermi level, and so lies several eV lower, so it's the distances between the lines here, the substrate's included, that compare with one. A shift is this line less the other, so that a positive one is a higher binding energy. Its initial-state part is the change in the depth of the shell's Kohn–Sham level without a hole, and its final-state part is the rest, which is negative where the hole is better screened. Satellites, multiplets and vibrations are left out.", "method": "Plane-wave PAW DFT in VASP 6.6.1, in r²SCAN, HSE06 and PBEsol, all on that one structure, with a cutoff of 450 eV, real-space projectors, Gaussian smearing of 0.05 eV, a shifted 2×2 mesh, and the Coulomb kernel cut off across the vacuum. The PAW files are Si_GW, H, F and S_GW. Each energy is the difference of two self-consistent total energies, with and without the hole (ΔSCF). The hole is spherical and has no spin, and the rest of the core is frozen. The runs have no spin. The electron leaves the slab. Our own classical correction turns the thin slab, with a hole in every cell, into a thick solid with one hole. It treats the hole as a charge in a layered dielectric (after Komsa and Pasquarello, Phys. Rev. Lett. 110, 095505, 2013), whose permittivity is the slab's own answer to a field in r²SCAN. With a hole the bands' fillings are held, with few or no empty bands, so VASP's warnings of too few bands and of their order are expected. The energy is minimised until a step gains under 3 meV, or for at most 16 steps (twice, if those still gain over 30), in PBEsol from the ground state's orbitals, and then in each other functional from the last one's. That aims at the state which grows out of the ground state, though where the hole pulls an empty level down, electrons can drift into it. HSE06 took one point of that mesh, plus r²SCAN's change from there to the whole mesh. Charges are Bader's, from critic2, and count the hole's own. They're only a rough guide to a shift, since a hole makes its atom's basin swell, and the border between two atoms of one element moves easily. So a species' gain of Bader electrons overstates what the hole draws from the slab, most of all where its atom is bonded to the surface. A bond here is a distance within about 0.4 Å of the sum of two covalent radii.", "scale": "The calculation gives only differences, so each functional is made to match one measured line of each element, which no shift depends on: F 1s at 694.31 eV in HF gas (as given by Beach, 1985); S 2p3/2 at 170.2 eV in H2S gas (as given by Jolly, 1980); Si 2p3/2 at 107.1 eV in SiH4 gas (our estimate from the 107.3 eV that Ozaki et al., 2016 give for Si 2p, which we take for the doublet's centre).", "known_errors": "Our lab check was on bare and ended faces of Si, Ge, diamond and SiC, small organic molecules on Si and Ge, and bare III–V faces. r²SCAN missed 31 measured shifts between two lines of one element in one sample by 0.12 eV on average, or 25% of their mean size (HSE06 by 0.12 eV and PBEsol by 0.14 eV), and by 0.6 at most, and had the right sign in 24 of the 25 of 0.2 eV or more. It missed 6 distances between lines of unlike elements by 0.17 eV on average, or 0.06% (HSE06 by 0.16 eV and PBEsol by 0.24 eV), and by 0.3 at most. In a change of those from one species or surface to another it missed by 0.23 eV, or 25% of the changes' mean size. That met our own marks. It had no case like this one, with such a species on this sort of substrate, so these values' errors may be larger. On the molecules by which we chose the PAW files, r²SCAN's shifts differed on average from those of all-electron PySCF, whose whole core relaxes, by 0.03 eV for F (3%; 8 molecules; 0.01 eV in the final-state part alone), 0.29 eV for S (6%; 6 molecules; 0.05 eV in the final-state part alone) and 0.18 eV for Si (7%; 6 molecules; 0.11 eV in the final-state part alone). In tests on a few insulators and semiconductors, a line moved by 0.03 eV on average and 0.16 at most with the holes twice as far apart, at the same coverage (21 holes, in PBEsol); by 0.03 eV on average and 0.10 at most with a thicker slab (9 holes, in PBEsol); by 0.01 eV on average and 0.08 at most with a finer k-mesh (15 holes, in PBEsol); by 0.03 eV on average and 0.13 at most with a cutoff of 600 eV and exact projectors (9 holes, in r²SCAN). No shift of a surface species from a free molecule was checked against measurements, and such a one also has the error of the face's vacuum level. The lines are for this coverage, and include the field of the species in the other cells. In three PBEsol tests outside metals, a quarter of the coverage moved a line by 0.14 to 0.37 eV, or 14 to 27% of the species' change to the vacuum level. A line also depends on its structure: bonds 0.02 Å shorter moved one molecule's Hf 4f by 0.22 eV.", "substrate": {"about": "Its own lines are of a hole on one atom near the clean slab's middle, which is only 6 Å under its outermost atoms, moved by their initial-state shifts to the mean of that element's atoms there.", "binding_energy_eV": {"Si 2p3/2": {"r²SCAN": 105.54, "HSE06": 105.72, "PBEsol": 105.63}}, "standard_deviation_of_those_atoms'_levels_in_r²SCAN_eV": {"Si": 0.11}, "electronic_permittivity_in_the_slab's_middle_in_r²SCAN": 11.1, "change_of_the_vacuum_level_from_the_clean_face's_in_r²SCAN_eV": -0.24}, "lines": [{"line": "F 1s", "atom": "F1", "which_is": "F, bonded to Si of the surface", "atoms_like_it_with_itself": 2, "bond_lengths_ang": {"surface Si": [1.58]}, "height_over_the_clean_face's_outermost_heavy_atom_ang": 0.0, "binding_energy_eV": {"r²SCAN": 692.2, "HSE06": 692.18, "PBEsol": 692.08}, "shifts": [{"from": "free SF6's F bonded to S", "eV": {"r²SCAN": -2.68, "HSE06": -2.71, "PBEsol": -2.72}, "initial-state_part_in_r²SCAN_eV": -0.47, "final-state_part_in_r²SCAN_eV": -2.21}], "in_r²SCAN": {"bader_charge_without_and_with_the_hole_e": [-0.84, -0.04], "species'_gain_of_bader_electrons_with_the_hole": 0.2, "correction_for_the_hole's_images_already_included_eV": 2.62}}, {"line": "S 2p3/2", "atom": "S2", "which_is": "S in F4S (which has no bond to the surface), bonded to 4 F", "atoms_like_it_with_itself": 1, "bond_lengths_ang": {"F": [1.55, 1.55, 1.63, 1.75]}, "height_over_the_clean_face's_outermost_heavy_atom_ang": 1.5, "doubt": "Its energy was slow to settle, probably as electrons drifted into a level that the hole pulls down. So every functional's value may include some or all of that transfer, and a measured line may be split, or lie higher. The hole draws much of an electron from the slab, although its species has no bond to the surface. That state may be weak in a spectrum, whose main line would then lie higher.", "binding_energy_eV": {"r²SCAN": 175.5, "HSE06": 176.12, "PBEsol": 175.16}, "shifts": [{"from": "free SF6's S bonded to 6 F", "eV": {"r²SCAN": -4.58, "HSE06": -4.27, "PBEsol": -4.41}, "initial-state_part_in_r²SCAN_eV": -2.38, "final-state_part_in_r²SCAN_eV": -2.2}], "in_r²SCAN": {"bader_charge_without_and_with_the_hole_e": [2.63, 2.11], "species'_gain_of_bader_electrons_with_the_hole": 0.5, "correction_for_the_hole's_images_already_included_eV": 2.75}}, {"line": "F 1s", "atom": "F3", "which_is": "F in F4S (which has no bond to the surface), bonded to S", "atoms_like_it_with_itself": 2, "bond_lengths_ang": {"S": [1.75]}, "height_over_the_clean_face's_outermost_heavy_atom_ang": -0.3, "binding_energy_eV": {"r²SCAN": 691.11, "HSE06": 691.03, "PBEsol": 691.03}, "shifts": [{"from": "free SF6's F bonded to S", "eV": {"r²SCAN": -3.77, "HSE06": -3.86, "PBEsol": -3.76}, "initial-state_part_in_r²SCAN_eV": -1.11, "final-state_part_in_r²SCAN_eV": -2.66}], "in_r²SCAN": {"bader_charge_without_and_with_the_hole_e": [-0.67, 0.02], "species'_gain_of_bader_electrons_with_the_hole": 0.08, "range_of_the_like_atoms'_initial-state_shifts_from_this_one_eV": [0.0, 0.69], "correction_for_the_hole's_images_already_included_eV": 2.9}}, {"line": "F 1s", "atom": "F4", "which_is": "F in F4S (which has no bond to the surface), bonded to S", "atoms_like_it_with_itself": 2, "bond_lengths_ang": {"S": [1.55]}, "height_over_the_clean_face's_outermost_heavy_atom_ang": 1.6, "rerun": "So r²SCAN and HSE06 were run again from r²SCAN's own ground state, which stops sooner, with less of that transfer, and those are the values here. Where a transfer is real, the first value may be the better one. PBEsol's correction for the images takes the new dipole too. At first r²SCAN gave 694.07 eV.", "doubt": "Its energy was slow to settle, probably as electrons drifted into a level that the hole pulls down. So every functional's value may include some or all of that transfer, and a measured line may be split, or lie higher. ", "binding_energy_eV": {"r²SCAN": 694.31, "HSE06": 694.33, "PBEsol": 694.11}, "shifts": [{"from": "free SF6's F bonded to S", "eV": {"r²SCAN": -0.57, "HSE06": -0.56, "PBEsol": -0.68}, "initial-state_part_in_r²SCAN_eV": 1.21, "final-state_part_in_r²SCAN_eV": -1.78}], "in_r²SCAN": {"bader_charge_without_and_with_the_hole_e": [-0.66, 0.05], "species'_gain_of_bader_electrons_with_the_hole": 0.1, "correction_for_the_hole's_images_already_included_eV": 3.11}}, {"line": "Si 2p3/2", "atom": "Si5", "which_is": "surface Si bonded to F and 2 Si, and to F of the species", "atoms_like_it_with_itself": 2, "bond_lengths_ang": {"F": [1.6], "Si": [2.34, 2.34], "species F": [1.58]}, "height_over_the_clean_face's_outermost_heavy_atom_ang": -1.5, "binding_energy_eV": {"r²SCAN": 107.77, "HSE06": 107.93, "PBEsol": 107.62}, "shifts": [{"from": "the substrate's own line", "eV": {"r²SCAN": 2.23, "HSE06": 2.21, "PBEsol": 1.99}, "initial-state_part_in_r²SCAN_eV": 1.29, "final-state_part_in_r²SCAN_eV": 0.94}], "in_r²SCAN": {"bader_charge_without_and_with_the_hole_e": [1.53, 0.91], "range_of_the_like_atoms'_initial-state_shifts_from_this_one_eV": [0.0, 0.05], "correction_for_the_hole's_images_already_included_eV": 2.37}}], "agreement_of_the_functionals": {"shifts_whose_sign_they_agree_on": 5, "shifts_whose_sign_they_disagree_on": 0, "their_mean_span": "0.16 eV, or 6% of the shifts' mean size"}, "clean_face's_top_atoms'_binding_energies_in_r²SCAN_eV": ["F bonded to Si, 0.0 Å deep: 691.65", "Si bonded to F and 3 Si, 1.5 Å deep: 106.64", "Si bonded to 4 Si, 2.7 Å deep: 105.44"], "structure": {"about": "In Å, with z along the outward normal. The atoms with lines are numbered, and the rest of the species and the slab's nearest atoms follow.", "cell_ang": [[10.872, 0.0, 0.0], [0.0, 10.872, 0.0], [0.0, 0.0, 24.0]], "atoms": ["F1 0.00 0.00 0.00", "S2 -0.29 -3.17 1.47", "F3 -0.10 -3.49 -0.25", "F4 1.15 -3.73 1.64", "Si5 -2.49 2.48 -1.44", "F -1.12 -4.48 1.53", "F -1.85 1.80 -0.16", "F -0.41 -3.05 3.09", "Si 0.52 -0.49 -1.42", "F -3.54 3.54 -0.87", "Si -3.73 0.97 -2.73", "Si -0.95 3.72 -2.69", "F 1.69 -1.52 -1.04", "F -2.73 -2.83 0.09", "F 0.53 4.75 0.10", "F 3.35 -3.25 0.06", "Si -1.08 -1.69 -2.65", "Si 1.75 6.39 -2.64", "Si 0.88 4.55 -1.46", "Si -2.95 -2.53 -1.47", "Si 1.68 1.08 -2.72"]}, "run_times": ["the ground state of a slab in VASP, in PBEsol and then r²SCAN, with its answer to a field (87 atoms): 567 s on 16 vCPUs (AMD EPYC).", "the ground state of a slab in VASP, in PBEsol and then r²SCAN and then HSE06 (87 atoms): 673 s on 16 vCPUs (AMD EPYC).", "a core hole of a slab in VASP, in PBEsol and then r²SCAN, 5 runs (87 atoms): 216 to 534 s each on 16 vCPUs (AMD EPYC, Intel Xeon).", "a core hole of a slab in VASP, in PBEsol and then r²SCAN and then HSE06, 5 runs (87 atoms): 412 to 937 s each on 16 vCPUs (AMD EPYC, Intel Xeon).", "a core hole of a slab in VASP, in r²SCAN (87 atoms): 325 s on 16 vCPUs (AMD EPYC).", "a core hole of a slab in VASP, in r²SCAN and then HSE06 (87 atoms): 706 s on 16 vCPUs (AMD EPYC)."]}